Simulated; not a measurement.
{"formula": "Ba2MgH6", "space_group": "P-3m1", "property": "lattice thermal conductivity", "of": {"temperature_K": 300}, "method": {"name": "the phonons' Boltzmann equation with three-phonon, four-phonon and isotope scattering, and wave-like tunnelling between branches, on forces from r²SCAN", "program": "The DFT code, phono3py 4.13 and FourPhonon 1.3, with our own scripts for the force constants", "known_error": "In our test of r²SCAN near 300 K on 44 crystals that are bonded in three dimensions, it lay typically 13% above single crystals' measured values and 50% above polycrystals', and one in ten was off by a factor of 2. None of those was a metal or a magnet, or held hydrogen."}, "notes": ["The crystal is taken as perfectly ordered, and any mixing of its elements on one kind of site, as in a solid solution, would usually lower the conductivity, and greatly if their masses differ widely.", "The conductivity is a mean over directions, for the perfect lattice as it is at 0 K, whether or not that survives to this temperature.", "The force constants were fitted to the forces in 100 randomly displaced supercells, with Born charges found by perturbation theory with r²SCAN.", "The strongest bonds set the cubic forces' share, which says little of a loosely held atom.", "The carriers' medians are weighted by the heat that each mode carries, and that of the free path needn't be the product of the other two. These medians follow whichever modes still carry the heat, so more scattering can raise them.", "Branches are counted from the lowest at each wavevector.", "The phonons' mesh has 1,053 wavevectors, and a listed mode's share of the heat is that of all its equivalent wavevectors together. The modes nearest Γ also stand for the longer waves that the mesh misses, so their shares, and those of the lowest frequencies, depend on the mesh.", "Tunnelling between branches is in the conductivity, and is left out of the shares of the heat and of the medians.", "Hydrogen's zero-point motion is large, and its effect on the force constants is left out. In our test, r²SCAN gave LiH 1.5 times its measured conductivity, and NaH 3 times a pressed pellet's.", "Wavevectors q are in the reciprocal axes of the conventional cell.", "The remaining notes are on the crystal's structure and ground state.", "The gap in r²SCAN is typically 20 to 30% too narrow, by our tests."], "structure": {"cell": {"a": 5.694, "c": 4.519}, "sites": [["Ba", "2d", "1/3", "2/3", 0.2672], ["Mg", "1a", 0, 0, 0], ["H", "6i", 0.171, 0.829, 0.7751]], "relaxed_in": "r²SCAN", "starting_structure": "a calculated one from the Materials Project"}, "values": {"conductivity_W_per_m_K": 5.4, "conductivity_by_axis_W_per_m_K": {"a": 4.9, "b": 4.9, "c": 6.2}, "isotopically_pure_conductivity_W_per_m_K": 5.4, "conductivity_in_100_nm_grains_W_per_m_K": 3.5, "conductivity_by_axis_within_one_100_nm_grain_W_per_m_K": {"a": 3.2, "b": 3.2, "c": 4.1}, "frequency_below_which_heat_is_carried_in_100_nm_grains_cm-1": {"50%": 65, "90%": 106}, "percent_of_heat_by_the_lowest_three_branches_in_100_nm_grains": 74, "lattice_thermal_diffusivity_mm2_per_s": 3.4, "isochoric_heat_capacity_MJ_per_m3_K": 1.6, "heat_carriers": {"median_free_path_nm": 50, "median_speed_km_per_s": 2.5, "median_lifetime_ps": 17, "percent_of_heat_capacity_that_carries_half_the_heat": 1.4}, "frequency_below_which_heat_is_carried_cm-1": {"50%": 57, "90%": 99}, "percent_of_heat_by_frequency_cm-1": {"0 to 40": 29, "40 to 60": 26, "60 to 80": 21, "80 to 100": 15, "100 to 120": 6, "over 120": 3}, "percent_of_heat_by_branch": {"1": 23, "2": 26, "3": 32, "4": 7, "5": 5, "6": 4, "7 to 27": 3}, "modes_that_carry_the_most_heat": [{"branch": 3, "at": "q = (1/9, 0, 0)", "equivalent_wavevectors": 6, "frequency_cm-1": 35, "speed_km_per_s": 4.5, "lifetime_ps": 25, "percent_of_heat": 3.8}, {"branch": 1, "at": "q = (1/9, 0, 0)", "equivalent_wavevectors": 6, "frequency_cm-1": 21, "speed_km_per_s": 2.8, "lifetime_ps": 57, "percent_of_heat": 3.3}, {"branch": 2, "at": "q = (1/9, 0, 0)", "equivalent_wavevectors": 6, "frequency_cm-1": 22, "speed_km_per_s": 3.0, "lifetime_ps": 52, "percent_of_heat": 3.2}, {"branch": 3, "at": "q = (0, 1/9, 1/13)", "equivalent_wavevectors": 6, "frequency_cm-1": 45, "speed_km_per_s": 4.5, "lifetime_ps": 27, "percent_of_heat": 3.1}, {"branch": 3, "at": "q = (0, 0, 1/13)", "equivalent_wavevectors": 2, "frequency_cm-1": 25, "speed_km_per_s": 4.3, "lifetime_ps": 89, "percent_of_heat": 3.0}, {"branch": 3, "at": "q = (1/9, 0, 1/13)", "equivalent_wavevectors": 6, "frequency_cm-1": 40, "speed_km_per_s": 4.0, "lifetime_ps": 27, "percent_of_heat": 2.5}, {"branch": 2, "at": "q = (1/9, 0, 1/13)", "equivalent_wavevectors": 6, "frequency_cm-1": 30, "speed_km_per_s": 3.1, "lifetime_ps": 42, "percent_of_heat": 2.3}, {"branch": 3, "at": "q = (1/9, 1/9, 1/13)", "equivalent_wavevectors": 12, "frequency_cm-1": 63, "speed_km_per_s": 3.9, "lifetime_ps": 15, "percent_of_heat": 2.2}], "heat_capacity_weighted_anharmonic_linewidth_percent_of_frequency": 3.3, "cubic_forces_at_classical_thermal_displacements_percent_of_harmonic": 18, "four_phonon_percent_of_heat_carrying_phonons_scattering": 5, "tunnelling_percent_of_conductivity": 4}, "ground_state": {"method": "r²SCAN", "program": "dft", "energy_above_hull_meV_per_atom": 0, "magnetic_order": "none"}, "notes_on_the_results": {"notes": ["The conductivity would be 6% higher without four-phonon scattering, and 3% lower in the relaxation-time approximation.", "Our own correction for the longest sound waves, which phono3py's mesh samples poorly, gives 11% of the conductivity.", "The grains' walls are taken to scatter every phonon. The conductivity in grains includes 0.22 W/(m K) of tunnelling, which was calculated again with the walls' scattering added to the modes' widths. The values by axis within one grain include tunnelling.", "Tunnelling isn't calculated again for the mean values without four-phonon scattering and with one isotope of each element, but is held at 0.22 W/(m K).", "By the fitted force constants, the lowest optical mode at Γ is 98 cm⁻¹, moving the atoms mostly along c, with 100% of its kinetic energy on Ba; and the lowest mode of the waves that double the cell, at L, is 66 cm⁻¹, with 93% of its kinetic energy on Ba. A mode can be low because its atoms are heavy, so these shares needn't show which atom is held most loosely.", "A separate calculation of its harmonic spectrum, by frozen waves, found no imaginary mode at its own wavevectors."]}, "run_times": {"this_property": ["Drawing of randomly displaced supercells: 1 s on 4 vCPUs (Intel Xeon).", "r²SCAN single point, 42 runs: from 7 s (36 atoms, 12 k-points) to 21 s (45 atoms, 9 k-points) on 4 vCPUs (AMD EPYC), summing to 9.2 min.", "r²SCAN single point, 62 runs: from 4 s (36 atoms, 16 k-points) to 12 s (45 atoms, 12 k-points) on 16 vCPUs, summing to 7.7 min.", "r²SCAN DFPT permittivity and Born charges with their ground state (9 atoms, 80 k-points, further k-points of its own for the field's response): 9 s on 4 vCPUs (AMD EPYC).", "phono3py and FourPhonon, phonon Boltzmann transport with three-phonon scattering and randomly sampled four-phonon processes, after a fit of force constants to given forces (9 atoms, 1,053 three-phonon q-points): 3.6 min on 16 vCPUs (Intel Xeon).", "Together these used 3.6 vCPU-hours."]}}